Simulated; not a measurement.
{"formula": "Ca2MgRh5Si2", "space_group": "P4/mbm", "property": "orbital make-up of the electronic states", "method": {"name": "r²SCAN, with Löwdin's projections of the states", "program": "our DFT code", "known_error": "In our tests on 61 crystals, our DFT code and VASP agreed within 0.05 eV on a centre and 1 point on a share nine times in ten, but another choice of orbitals often changes a share by 10 to 60% of itself, and typically moves a centre by 0.1 eV, or by 0.3 for an early metal's d and 0.7 for a metal's p."}, "notes": ["Our DFT code projects the states on free atoms' orbitals, made orthogonal by Löwdin's method, and our own script averages over energy, so counts and shares are approximate.", "A shell's centre is the mean energy of the middle 80% of its filled states, over all its element's atoms, and its marks are the means around their 10% and 90% points. Its count includes its share of the bonds, so a formally empty shell has one too.", "Energies are from the Fermi level, and states are counted down to −12 eV, or −17 for Si 3p. A shell may have gaps between its marks, so its centre is a mean and needn't be a level. Weight in a distant band can pull a mark far out, and the centre too.", "Densities of states are of both spins, and are converged to about 5%, except beside narrow peaks and in dips. Those at the Fermi level are averaged over about 0.1 eV, so beside a steep edge they take in its tail.", "The rest of the states lies in shells that aren't named, such as most elements' outer s, or in no orbital, as between the atoms. Most metals' empty p shells aren't projected on, so their neighbours' counts and shares take in part of that weight.", "The empty d shell of Ca is projected on for the shares, and not for the counts.", "The d shell of Ca is wide enough to take in part of the neighbours' states, so its weight at the Fermi level can be too high."], "structure": {"cell": {"a": 10.019, "c": 3.249}, "sites": [["Ca", "4g", 0.1737, 0.6737, 0], ["Mg", "2a", 0, 0, 0], ["Rh", "2c", 0, 0.5, 0.5], ["Rh", "8j", 0.0685, 0.2153, 0.5], ["Si", "4g", 0.3738, 0.8738, 0]], "relaxed_in": "r²SCAN", "starting_structure": "a calculated one from the Alexandria database"}, "values": {"filled_shells": {"Rh 4d": {"electrons_per_atom": 8.7, "centre_eV": -2.43, "lower_mark_eV": -4.5, "upper_mark_eV": -1.1}, "Si 3p": {"electrons_per_atom": 2.8, "centre_eV": -4.13, "lower_mark_eV": -5.8, "upper_mark_eV": -1.1}}, "states_at_the_fermi_level_per_eV_per_atom": 0.37, "mean_states_per_eV_per_atom_in_ranges_from_the_fermi_level": {"−1.5 to 0 eV": 0.75, "−0.3 to 0 eV": 0.44, "0 to 0.3 eV": 0.29, "0 to 1.5 eV": 0.33}, "shares_at_the_fermi_level_percent": {"Rh 4d": 57, "Si 3p": 15, "Ca 3d": 8, "the rest": 20}, "states_at_the_fermi_level_per_eV_per_atom_of_its_element": {"Ca 3d": 0.15, "Rh 4d": 0.42, "Si 3p": 0.28}}, "ground_state": {"method": "r²SCAN", "program": "our DFT code", "energy_above_hull_meV_per_atom": 5, "magnetic_order": "none"}, "notes_on_the_results": {"notes": ["Within 1.5 eV of the Fermi level the density of states, per eV and atom and averaged over about 0.1 eV, is highest (1.71) at the lower end of that range. Within 1.5 eV of the Fermi level it is lowest (0.19) at +0.45 eV."]}, "run_times": {"this_property": ["Our DFT code, r²SCAN single point with density of states, 2 runs (20 atoms, 176 k-points, 980-point k-mesh for the density of states): 31 to 40 s each on 16 vCPUs (AMD EPYC).", "Of these, the runs added for the analysis of the shells (methods run: r²SCAN) used 11 vCPU-minutes.", "Of these, the runs added for the analysis of the Fermi level (methods run: r²SCAN) used 8.3 vCPU-minutes.", "A calculation may also rest on runs that weren't added for it."]}}